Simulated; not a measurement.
{"formula": "Bi3Ga5O12", "space_group": "Ia-3d", "property": "large polarons", "method": {"name": "r²SCAN, by Fröhlich's model and Feynman's solution of it, from the band masses, the Born charges and the vibrations at Γ", "program": "dft", "known_error": "In our tests on six simple semiconductors and halides, the electrons' coupling lay within 20% of the value that follows from measurements in five (listed by Devreese, arXiv:cond-mat/0004497) and was half of it in CuCl (whose measured phonon we took from memory), and holes, edges of d or f bands and compounds of Pb, Bi or Po weren't tested."}, "notes": ["Spin–orbit coupling is left out. Where an edge is made of the levels of Bi, other than s levels, it can change that carrier's mass severalfold, and the other values change with the mass.", "Masses are in electron masses, at the polar phonons' energy from each band edge, and α is the Fröhlich coupling. The model leaves out short-range forces, which can trap a carrier whatever its α.", "The remaining notes are on the crystal's structure and ground state.", "With spin–orbit coupling a gap in r²SCAN is usually too narrow, so it needn't be nearer the real one than the gap without."], "caution": "The crystal's structure or ground state is in some doubt; see the notes after the results.", "structure": {"cell": {"a": 12.534}, "sites": [["Bi", "24c", 0.125, 0, 0.25], ["Ga", "16a", 0, 0, 0], ["Ga", "24d", 0.375, 0, 0.25], ["O", "96h", 0.0311, 0.0514, 0.6478]], "relaxed_in": "r²SCAN", "starting_structure": "a calculated one from the Alexandria database"}, "values": {"electron_frohlich_coupling": 4.12, "electron_polaron_binding_meV": 220, "electron_polaron_mass_m_e": 5.0, "hole_frohlich_coupling": 4.24, "hole_polaron_binding_meV": 227, "hole_polaron_mass_m_e": 5.1, "mean_longitudinal_polar_phonon_meV": 50}, "ground_state": {"method": "r²SCAN", "program": "dft", "energy_above_hull_meV_per_atom": 25, "magnetic_order": "none"}, "notes_on_the_results": {"notes": ["ε∞ is 4.99 and ε₀ is 53.7, and 1/ε∞ − 1/ε₀, as a mean over directions, is 0.182. The longitudinal polar modes that screen most lie between 16 and 83 meV. One mean stands for them only roughly.", "Electrons, at P: the conductivity mass is 1.9, and α uses ⟨√m⟩² = 1.7, over 4 bands. Summed over the polar modes, α is 4.12, and with a mean phonon of 50 meV the length √(ħ/2mω) is 6.6 Å. The polaron is bound by 220 meV, and its mass is 5.0. The bands' mixing, which is left out, would make the polaron heavier. By direction and band, the masses run from about 0.88 to 4.0 or more, so one mass stands for them only roughly.", "Holes, at Γ: the conductivity mass is 1.8, and α uses ⟨√m⟩² = 1.8, over 2 bands. Summed over the polar modes, α is 4.24, and with a mean phonon of 50 meV the length √(ħ/2mω) is 6.4 Å. The polaron is bound by 227 meV, and its mass is 5.1. The bands' mixing, which is left out, would make the polaron heavier.", "The remaining notes are on the crystal's structure and ground state.", "The ground state's band edges weren't searched for again with spin–orbit coupling, so its gap with that may be too wide.", "Without spin–orbit coupling, a wide gap in r²SCAN of an oxide of Bi is typically within about 10% of the measured edge of absorption."]}, "run_times": {"this_property": ["r²SCAN DFPT Γ-point phonons, permittivity and Born charges with their ground state (80 atoms, 3×3×3 k-mesh, further k-points of its own for the field's response): 8.0 min on 16 vCPUs (AMD EPYC).", "r²SCAN single point with band energies, 2 runs (80 atoms, 3×3×3 k-mesh): 1.7 min (bands at 42 k-points) and 2.4 min (bands at 49 k-points) on 16 vCPUs (Intel Xeon).", "Together these used 3.2 vCPU-hours."]}}